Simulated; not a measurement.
{"title": "F* + H* → HF(g), at neighbouring atoms of two dimers in one row (Ge–F and Ge–H) on Si(001)-2×1", "sort": "recombinative desorption", "process": "epitaxy on Si from the vapour, or its doping, pretreatment or contamination", "equation": "F* + H* → HF(g)", "surface": "Si(001)-2×1: rows of dimers, eight to a cell. It is clean but for the reacting site. The site is neighbouring atoms of two dimers in one row (Ge and Ge), of which the first bears F and the second H. In the equation, * marks a group on the surface.", "series": [{"series": "recombinative desorption, as the reaction changes (crystal: Si; face: (001)-2×1; cover of the other sites: none; site: neighbouring atoms of two dimers in one row; site's atoms: Ge and Ge)", "what_changes": "the reaction", "here": "F* + H* → HF(g), at neighbouring atoms of two dimers in one row (Ge–F and Ge–H)"}, {"series": "recombinative desorption, as the site's atoms change (reaction: F* + H* → HF(g); crystal: Si; face: (001)-2×1; cover of the other sites: none; site: neighbouring atoms of two dimers in one row)", "what_changes": "the site's atoms", "here": "at neighbouring atoms of two dimers in one row (Ge–F and Ge–H)"}, {"series": "recombinative desorption, as the site changes (reaction: F* + H* → HF(g); crystal: Si; face: (001)-2×1; cover of the other sites: none; site's atoms: Ge and Ge)", "what_changes": "the site", "here": "at neighbouring atoms of two dimers in one row (Ge–F and Ge–H)"}, {"series": "recombinative desorption, as the cover of the other sites changes (reaction: F* + H* → HF(g); crystal: Si; face: (001)-2×1; at neighbouring atoms of two dimers in one row (Ge–F and Ge–H))", "what_changes": "the cover of the other sites", "here": "none"}], "method": {"slab": "The slab has 7 atomic layers, and was built at the bulk's r²SCAN+rVV10 lattice constants. Its lowest two layers are held, as is the underside's ending of H. The top's reconstruction and cover were chosen, and weren't tested against others. For this record DFT relaxed all but the 64 held atoms of the slab's 146 (Ge₂Si₁₁₀H₃₃F), in a periodic cell of 15.37 by 15.37 Å at 90° (2.36 nm²) that is 22.5 Å high.", "dft": "Plane-wave PAW DFT in our DFT code, with a cutoff of 570 eV (around which the plane waves fade out), the single k-point (0.25, 0.25), Gaussian smearing of 0.02 eV and a dipole correction. Each gas is one molecule in a box, at the same cutoff. Structures were converged on r²SCAN+rVV10's own forces, to 0.03 eV/Å unless a doubt says otherwise, by our optimiser, in which a learned potential only chooses the next point. Each energy is then a single point with a search for lower electronic states, magnetic ones included. The values in HSE06-D3(BJ), rev-vdW-DF2 and RPBE are such single points on r²SCAN+rVV10's structures, and not those methods' own minima or saddles. RPBE has no dispersion term, so can put a state that dispersion binds, as it does a large adsorbed molecule, far too high.", "search": "Paths were searched with the potential PET-MAD (PET-MAD-S 1.6, learned from r²SCAN without spin), with D3(BJ) added. From 1 choice of reacting atoms it relaxed 98 poses with the bonds half made, tried to climb from 4 of them to saddles, and drove the bonds from 10 other starts, and found 14 paths, repeats included. One of the lowest paths was then tried in DFT. Each saddle has a negative curvature in DFT, and was followed down on both sides. A lower path, or another reaction altogether, may exist.", "zero_point_terms": "They are harmonic, from the vibrations of 9 atoms at and around the reacting bonds, with all the others held. Each is for r²SCAN+rVV10's own states, and needn't suit a method whose value is between others."}, "known_errors": ["This sort of step missed our check against measurements. Against 6 measured barriers to the desorption of H₂ from Si, Ge and diamond, and of HCl and HBr from Ge, with zero-point terms added and the lowest of our mechanisms for each, r²SCAN+rVV10 was off by 0.33 eV on average (15% of their mean size), and too high in 4. On the same structures the error was 0.34 eV (15%) in HSE06-D3(BJ), 0.43 eV (19%) in rev-vdW-DF2, 0.49 eV (21%) in RPBE. Of 8 differences over 0.3 eV between those cases, r²SCAN+rVV10 had the right sign in 8, and was off by 0.63 eV (39%) on average. Most of the references rest on desorption peaks with an assumed prefactor, and are uncertain by about 15%. The largest misses, on diamond, are each for one mechanism. ", "In 94 random steps of this kind, a second search with two to four times the tries found a path more than 0.1 eV lower, or one with no barrier, in 6, where barriers averaged 1.0 eV. Six slower ones hadn't ended, and neither search can find a mechanism that wasn't among its routes.", "On our structures, mostly of non-metals, VASP's single points repeated 133 of r²SCAN+rVV10's barriers to 0.008 eV on average (1% of their mean size), and 159 reaction energies to 0.012 eV (1%). A finer k-mesh moved such values by under 0.01 eV on average (under 1%), and by 0.17 eV at most.", "Energies are electronic ones, extrapolated to no smearing, with no zero-point, thermal or entropy terms and no spin–orbit coupling. They hold for this slab and coverage, and the slab's size wasn't varied for this case."], "doubts": ["Some of these results are doubtful; see the notes after them."], "reacting_bonds": {"site_and_mechanism": "the two groups join and leave", "bonds_to_form": ["F145–H146"], "bonds_to_break": ["Ge15–H146"], "bonds_free_to_break_or_stay": ["Ge11–F145"]}, "outcome": "One saddle was found on the path.", "values": [{"quantity": "barrier", "definition": "The energy of the saddle less that of the surface before the step. The path itself starts 0.12 eV above the latter, and no barrier between those two was calculated.", "eV": {"r²SCAN+rVV10": 1.61, "HSE06-D3(BJ)": 1.63, "rev-vdW-DF2": 1.19, "RPBE": 1.29}, "agreement": "The slab's 3 methods with dispersion span 0.44 eV, or 27% of r²SCAN+rVV10's value.", "zero_point_term_to_add_eV": {"r²SCAN+rVV10": -0.09}}, {"quantity": "reverse barrier", "definition": "The energy of the saddle less that of the path's end.", "eV": {"r²SCAN+rVV10": 0.4, "HSE06-D3(BJ)": 0.61, "rev-vdW-DF2": 0.43, "RPBE": 0.55}, "agreement": "The slab's 3 methods with dispersion span 0.21 eV, or 52% of r²SCAN+rVV10's value.", "zero_point_term_to_add_eV": {"r²SCAN+rVV10": -0.12}}, {"quantity": "reaction energy", "definition": "The energy of the products apart less that of the surface before the step. It's negative where the step releases energy. The surface after is the lowest of 3 relaxed forms.", "eV": {"r²SCAN+rVV10": 1.54, "HSE06-D3(BJ)": 1.3, "rev-vdW-DF2": 1.02, "RPBE": 0.79}, "agreement": "The slab's 3 methods with dispersion agree on the sign, and span 0.52 eV, or 34% of r²SCAN+rVV10's value. RPBE, without dispersion, has the same sign as r²SCAN+rVV10.", "zero_point_term_to_add_eV": {"r²SCAN+rVV10": -0.02}}, {"quantity": "reaction energy before anything leaves", "definition": "The energy of the path's end less that of the surface before the step.", "eV": {"r²SCAN+rVV10": 1.21, "HSE06-D3(BJ)": 1.02, "rev-vdW-DF2": 0.76, "RPBE": 0.74}, "agreement": "The slab's 3 methods with dispersion agree on the sign, and span 0.45 eV, or 37% of r²SCAN+rVV10's value. RPBE, without dispersion, has the same sign as r²SCAN+rVV10.", "zero_point_term_to_add_eV": {"r²SCAN+rVV10": 0.03}}, {"quantity": "desorption energy of what leaves", "definition": "The energy of the products apart less that of the path's end. It includes the surface's relaxation afterwards, and no barrier to it was searched for.", "eV": {"r²SCAN+rVV10": 0.33, "HSE06-D3(BJ)": 0.28, "rev-vdW-DF2": 0.26, "RPBE": 0.05}, "agreement": "The slab's 3 methods with dispersion agree on the sign, and span 0.07 eV, or 21% of r²SCAN+rVV10's value. RPBE, without dispersion, has the same sign as r²SCAN+rVV10.", "zero_point_term_to_add_eV": {"r²SCAN+rVV10": -0.05}}], "rate_constants": {"about": "log₁₀ of rates in s⁻¹ over one saddle at one site, by harmonic transition-state theory. Each takes its method's energies, and r²SCAN+rVV10's quantum vibrations of the atoms that the zero-point terms cover, with those under 50 cm⁻¹ raised to that. The spread is that of the methods with dispersion. It isn't the whole error, since tunnelling, other paths, anharmonic motion and the other atoms' entropy are left out. None is given where a barrier is too low for the theory, or from a molecule that the method binds by under 3kT. They haven't been checked against measurements, and aren't rates of growth or etching.", "tables": [{"of": "From the surface before the step over the saddle.", "rates": [{"celsius": 400, "log10_per_second": {"r²SCAN+rVV10": 1.5, "HSE06-D3(BJ)": 1.4, "rev-vdW-DF2": 4.6, "RPBE": 3.9}, "spread_in_decades": 3.2}, {"celsius": 600, "log10_per_second": {"r²SCAN+rVV10": 4.2, "HSE06-D3(BJ)": 4.1, "rev-vdW-DF2": 6.6, "RPBE": 6.0}, "spread_in_decades": 2.5}, {"celsius": 800, "log10_per_second": {"r²SCAN+rVV10": 5.8, "HSE06-D3(BJ)": 5.8, "rev-vdW-DF2": 7.8, "RPBE": 7.4}, "spread_in_decades": 2.0}, {"celsius": 1000, "log10_per_second": {"r²SCAN+rVV10": 7.0, "HSE06-D3(BJ)": 7.0, "rev-vdW-DF2": 8.7, "RPBE": 8.3}, "spread_in_decades": 1.7}]}, {"of": "Backwards from the path's end over the saddle. The molecule can desorb instead, so this doesn't rank gases by how readily they react.", "rates": [{"celsius": 400, "log10_per_second": {"r²SCAN+rVV10": 9.5, "HSE06-D3(BJ)": 8.0, "rev-vdW-DF2": 9.3, "RPBE": null}, "spread_in_decades": 1.5}, {"celsius": 600, "log10_per_second": {"r²SCAN+rVV10": 10.0, "HSE06-D3(BJ)": 8.8, "rev-vdW-DF2": null, "RPBE": null}}, {"celsius": 800, "log10_per_second": {"r²SCAN+rVV10": 10.3, "HSE06-D3(BJ)": null, "rev-vdW-DF2": null, "RPBE": null}}]}]}, "notes": ["HSE06-D3(BJ)'s values are less sure, since the program warned of the surface before the step, the saddle, the path's end and the surface after the step (dispersion reference change)."], "states": {"about": "All of these are r²SCAN+rVV10's, unless a key names another method. An atom's number is its place in the cell, and a bonded neighbour is any atom within about 1.3 times the sum of the covalent radii, which at a saddle can be a mere contact. Energies count from the surface before the step, with any arriving gas far away. An imaginary wavenumber is from DFT's curvature along a direction that the optimiser's model gave, so its size is a lower limit. Stiff vibrations are the harmonic ones above 1300 cm⁻¹, of the atoms around the reacting bonds alone. Bader's charges are left out where their basins were doubtful, and on a slab with covalent bonds between like atoms, where their signs can mislead. Löwdin's are on another scale, and are too positive by the electrons that their orbitals miss, as their mean shows. Atoms' moments are Hirshfeld's. A slab's gap and edges are those of the whole thin slab at its k-points, surface states and underside included, so they aren't the material's own. Those points omit Γ, so they can overstate even the slab's gap, and serve only to compare states. Where a molecule has no bound empty level, its LUMO is a state of its box. The dipole is the whole cell's, and is positive where its positive end is on top.", "in_order": [{"state": "the surface before the step", "is": "a minimum", "energy_eV": 0.0, "lengths_Å": {"F145–H146": 3.88, "Ge15–H146": 1.53, "Ge11–F145": 1.76}, "stiff_vibrations_per_cm": [2088], "bonded_neighbours_Å": {"Ge11": "F145 1.76, Si27 2.39, Si23 2.39, Si12 2.45", "Ge15": "H146 1.53, Si27 2.39, Si31 2.39, Si16 2.44", "F145": "Ge11 1.76", "H146": "Ge15 1.53"}, "loewdin_charges_e": {"Ge11": 0.54, "Ge15": 0.06, "F145": -0.48, "H146": 0.0, "mean of all atoms": 0.04}, "moments_muB": {"cell": 0.0, "Si16": -0.57, "Si12": 0.56}, "gap_eV": {"r²SCAN+rVV10": 0.59, "HSE06-D3(BJ)": 0.95}, "band_edges_from_the_vacuum_eV": {"r²SCAN+rVV10": {"highest_filled": -5.39, "lowest_empty": -4.79}, "HSE06-D3(BJ)": {"highest_filled": -5.54, "lowest_empty": -4.59}}, "dipole_e_Å": -0.43}, {"state": "the path's start", "is": "a minimum", "energy_eV": 0.12, "lengths_Å": {"F145–H146": 3.89, "Ge15–H146": 1.53, "Ge11–F145": 1.76}}, {"state": "the saddle", "is": "a saddle", "energy_eV": 1.61, "lengths_Å": {"F145–H146": 1.27, "Ge15–H146": 1.79, "Ge11–F145": 2.0}, "angles_deg": {"Ge15–H146–F145": 153, "Ge11–F145–H146": 106}, "imaginary_wavenumber_per_cm": 1095, "bonded_neighbours_Å": {"Ge11": "F145 2.00, Si27 2.39, Si23 2.45, Si12 2.47", "Ge15": "H146 1.79, Si16 2.42, Si27 2.43, Si31 2.43", "F145": "H146 1.27, Ge11 2.00", "H146": "F145 1.27, Ge15 1.79"}, "loewdin_charges_e": {"Ge11": 0.37, "Ge15": -0.17, "F145": -0.42, "H146": 0.26, "mean of all atoms": 0.04}, "gap_eV": {"r²SCAN+rVV10": 0.61, "HSE06-D3(BJ)": 0.98}, "dipole_e_Å": -0.36}, {"state": "the path's end", "is": "a minimum", "energy_eV": 1.21, "lengths_Å": {"F145–H146": 0.94, "Ge15–H146": 2.52, "Ge11–F145": 2.52}, "stiff_vibrations_per_cm": [3575], "bonded_neighbours_Å": {"Ge11": "Si27 2.39, Si23 2.39, Si12 2.44", "Ge15": "Si16 2.44, Si31 2.45, Si27 2.46", "F145": "H146 0.94", "H146": "F145 0.94"}, "loewdin_charges_e": {"Ge11": 0.24, "Ge15": -0.26, "F145": -0.41, "H146": 0.48, "mean of all atoms": 0.04}, "gap_eV": {"r²SCAN+rVV10": 0.63, "HSE06-D3(BJ)": 1.0}, "dipole_e_Å": -0.32}, {"state": "the surface after the step", "is": "a minimum", "bonded_neighbours_Å": {"Ge11": "Si27 2.38, Si23 2.38, Si12 2.41", "Ge15": "Si16 2.45, Si27 2.46, Si31 2.46"}, "loewdin_charges_e": {"Ge11": 0.17, "Ge15": -0.16, "mean of all atoms": 0.04}, "gap_eV": {"r²SCAN+rVV10": 0.61, "HSE06-D3(BJ)": 0.99}, "band_edges_from_the_vacuum_eV": {"r²SCAN+rVV10": {"highest_filled": -5.33, "lowest_empty": -4.73}, "HSE06-D3(BJ)": {"highest_filled": -5.49, "lowest_empty": -4.51}}, "dipole_e_Å": -0.3}, {"state": "the leaving gas", "is": "a molecule of HF", "lengths_Å": {"F145–H146": 0.92}, "stiff_vibrations_per_cm": [4095], "bonded_neighbours_Å": {"F145": "H146 0.92", "H146": "F145 0.92"}, "loewdin_charges_e": {"F145": -0.46, "H146": 0.53, "mean of all atoms": 0.04}, "homo_lumo_gap_eV": {"r²SCAN+rVV10": 9.73, "HSE06-D3(BJ)": 10.74}}]}, "structures": {"about": "Positions in Å of the reacting groups and the atoms that hold them, with the vacuum along +z. The slab is periodic in its plane, so two bonded atoms may be printed a cell apart. The minima and saddles are r²SCAN+rVV10's.", "the path's start": "Ge11 8.50 7.65 15.00; Si12 10.97 7.67 15.31; Ge15 8.37 11.53 15.00; Si16 10.76 11.51 14.55; Si23 7.81 5.67 13.81; Si27 7.75 9.58 13.77; Si31 7.75 13.46 13.74; F145 7.73 7.71 16.58; H146 8.01 11.58 16.48", "the saddle": "Ge11 8.59 7.82 14.84; Si12 11.02 7.74 15.33; Ge15 8.33 11.39 15.19; Si16 10.65 11.50 14.53; Si23 7.78 5.71 13.91; Si27 7.84 9.68 13.54; Si31 7.74 13.35 13.87; F145 7.91 8.74 16.48; H146 7.98 9.99 16.24", "the path's end": "Ge11 8.64 7.70 14.67; Si12 10.98 7.71 15.32; Ge15 8.28 11.50 15.35; Si16 10.58 11.52 14.55; Si23 7.78 5.63 13.83; Si27 7.81 9.72 13.72; Si31 7.77 13.34 13.82; F145 7.69 8.52 16.86; H146 7.74 9.45 16.71"}, "notes_on_the_results": {"doubts": ["A further relaxation, which began with an unpaired electron on each lone dangling bond, lowered the surface before the step by 0.12 eV in r²SCAN+rVV10, and the values use that form. The way to it wasn't calculated, and any other state with two such bonds may be too high by about as much."]}, "run_times": ["relaxations with the learned potential PET-MAD and D3(BJ) (146 atoms): 76 s on 8 vCPUs (AMD EPYC).", "r²SCAN+rVV10 relaxation in our DFT code, with the learned potential PET-MAD choosing the steps, 8 runs (144 to 148 atoms): 70 to 225 s each on 16 vCPUs (AMD EPYC, Intel Xeon).", "r²SCAN+rVV10 single point in our DFT code, with a search for lower electronic states, 11 runs (144 to 146 atoms): 188 to 627 s each on 16 vCPUs (AMD EPYC, AMD EPYC 9R45, Intel Xeon, Intel Xeon 6975P-C).", "search for the step's paths with the learned potential PET-MAD and D3(BJ) (146 atoms): 606 s on 16 vCPUs (AMD EPYC).", "r²SCAN+rVV10 search for saddles and their ends in our DFT code, with the learned potential PET-MAD choosing the steps (146 atoms): 1,122 s on 16 vCPUs (AMD EPYC).", "r²SCAN+rVV10 relaxation of a molecule in our DFT code, with the learned potential PET-MAD choosing the steps (2 atoms): 32 s on 8 vCPUs (AMD EPYC).", "r²SCAN+rVV10 single point of a molecule in our DFT code, with a search for lower electronic states (2 atoms): 38 s on 8 vCPUs (Intel Xeon).", "rev-vdW-DF2 single point of a molecule in our DFT code, with a search for lower electronic states (2 atoms): 19 s on 8 vCPUs (AMD EPYC).", "RPBE single point of a molecule in our DFT code, with a search for lower electronic states (2 atoms): 11 s on 8 vCPUs (AMD EPYC).", "HSE06-D3(BJ) single point of a molecule in our DFT code, with a search for lower electronic states (2 atoms): 24 s on 8 vCPUs (AMD EPYC).", "rev-vdW-DF2 single point in our DFT code, with a search for lower electronic states (146 atoms): 314 s on 16 vCPUs (AMD EPYC).", "RPBE single point in our DFT code, with a search for lower electronic states (146 atoms): 142 s on 16 vCPUs (AMD EPYC).", "HSE06-D3(BJ) single point in our DFT code, with a search for lower electronic states (146 atoms): 23 s on one H100.", "rev-vdW-DF2 single points on 3 structures in our DFT code, with a search for lower electronic states (146 atoms): 589 s on 16 vCPUs (Intel Xeon).", "RPBE single points on 3 structures in our DFT code, with a search for lower electronic states (146 atoms): 431 s on 16 vCPUs (Intel Xeon).", "HSE06-D3(BJ) single points on 3 structures in our DFT code, with a search for lower electronic states (146 atoms): 75 s on one H100.", "r²SCAN+rVV10 force constants by finite differences in our DFT code, 4 runs (144 to 146 atoms): 1,125 to 3,987 s each on 16 vCPUs (Intel Xeon).", "r²SCAN+rVV10 force constants by finite differences in our DFT code (2 atoms): 39 s on 8 vCPUs (AMD EPYC)."]}